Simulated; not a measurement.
{"conductor": "TaN (WC type)", "boundary": "(21-31) twin boundary", "disorientation_deg": 53, "series": ["The resistance of grain boundaries in TaN (WC type): twins by 180° about the boundary's normal", "The resistance of the (21-31) twin boundary in WC type conductors"], "method": "Landauer transmission at zero bias between two semi-infinite perfect crystals, from plane-wave PAW DFT in our DFT code, in r²SCAN, PBEsol and LAK (the meta-GGA of Lebeda, Aschebrock and Kümmel), all on one structure. The junction's potential comes from a slab of 148 atoms, with about 25 Å or more of each crystal, k-points that span 57 Å or more, Fermi–Dirac occupations at 300 K and no search for lower electronic states. Each crystal's potential comes from a bulk run of its own. The plane waves fade out smoothly around 510 eV in r²SCAN, 480 eV in PBEsol and 570 eV in LAK. The conductance per area, G, is averaged over the electrons' energies at 300 K, with the atoms at rest, and is summed over 1,351 inequivalent k-points in r²SCAN, which the program refined. With G₁ and G₂ the perfect crystals' ballistic conductances, the specific resistance is 1/G − (1/G₁ + 1/G₂)/2, a formula that takes the arriving electrons' directions to be randomised. 1 fΩ m² is 10⁻¹⁵ Ω m². In r²SCAN, PBEsol and LAK we left out the program's second self-consistent run, at 300 K and on refined k-points.", "structure_found_by": "The clean boundary is flat, ordered and at 0 K. 2,382 trials on interatomic potentials, ranked by the learned potential PET-MAD, proposed its forms, at the crystal's own composition. r²SCAN relaxed the best in a periodic bicrystal, whose boundaries are about 13 Å apart, and this is the lowest that ended soundly, or the simplest that ties with it. It was then set between two perfect crystals at r²SCAN's lattice, which were held at the offset of that bicrystal's grains, and r²SCAN relaxed the 19 Å between them again, in a slab with about 7 Å or more of each.", "tests": "On 15 ordered grain boundaries in 11 conductors, 25 Å of each crystal in the slab changed the resistance by at most 0.5%. Relaxing a region about 10 Å thicker around each of those boundaries changed its resistance by at most 2%. As a second code, SIESTA with TBtrans repeated 200 of our smaller ordered boundaries in PBEsol, on the same structures and by the same formula. Of those, 95 had a guest, and 183 were drawn at random. It gave no result on 2 more. Our DFT code's whole resistance differed from SIESTA's by a median 1.3%, and by at most 20%.", "lab_check": "We found no usable measurement of the resistance of a boundary or fault in such a compound. On elemental metals' clean boundaries this method missed its lab check, as in earlier studies, since real polycrystals resisted up to several times as much.", "doubts": ["Some of these results are doubtful; see the notes after them."], "results": {"r²SCAN": {"specific_resistance_fOhm_m2": 47.9, "conductance_per_fOhm_m2": 0.01293, "perfect_crystal's_ballistic_conductance_per_fOhm_m2": 0.0339, "percent_of_channels_reflected": 61.9, "program's_estimate_of_the_k_sum's_error_in_the_conductance_percent": 1.0}, "PBEsol": {"specific_resistance_fOhm_m2": 31.2, "conductance_per_fOhm_m2": 0.01862, "perfect_crystal's_ballistic_conductance_per_fOhm_m2": 0.0444, "percent_of_channels_reflected": 58.1, "program's_estimate_of_the_k_sum's_error_in_the_conductance_percent": 1.0}, "LAK": {"specific_resistance_fOhm_m2": 60.5, "conductance_per_fOhm_m2": 0.0104, "perfect_crystal's_ballistic_conductance_per_fOhm_m2": 0.028, "percent_of_channels_reflected": 62.9, "program's_estimate_of_the_k_sum's_error_in_the_conductance_percent": 1.0}, "PBEsol+SOC": {"no_result": "It ran out of memory."}}, "range_across_methods_as_percent_of_their_mean": 63.0, "resistivity_that_one_such_boundary_across_a_line_every_10_nm_would_add_uOhm_cm": {"r²SCAN": 479, "PBEsol": 312, "LAK": 605}, "copper_calculated_likewise": {"boundary": "Σ5 (210)[001] symmetric tilt boundary", "specific_resistance_fOhm_m2": {"r²SCAN": 0.142, "PBEsol": 0.14, "LAK": 0.146}, "this_boundary's_over_that": {"r²SCAN": 340, "PBEsol": 220, "LAK": 410}}, "the_boundary": {"about": "In r²SCAN, for the clean boundary in the periodic bicrystal. A bond joins unlike atoms within 2.78 Å. An atom is disturbed if its neighbours lie, as a root mean square, over a tenth of the shortest bond from their places in either grain.", "lattice_constants_A": [2.937, 2.937, 2.885], "energy_J_m2": 2.895, "excess_volume_A3_per_A2": 0.5, "repeat's_area_A2": 23.6, "the_boundary's_plane_is": "no mirror or glide plane", "disturbed_atoms_per_nm2": 50.8, "net_bonds_missing_per_nm2": 21.2, "shortest_distances_A": {"bicrystal": {"N–N": 2.81, "N–Ta": 2.02, "Ta–Ta": 2.75}, "bulk": {"N–N": 2.88, "N–Ta": 2.23, "Ta–Ta": 2.88}}}, "its_electrons": {"method": "r²SCAN", "percent_reflected_at_0.15_eV_below_the_Fermi_level_at_it_and_0.15_eV_above": [39, 66, 68], "least_and_most_Bader_charge_e": {"between_the_crystals": {"Ta": [1.48, 1.9], "N": [-1.7, -1.59]}, "in_the_lower_crystal": {"N": -1.66, "Ta": 1.66}}}, "structure": {"repeat_in_the_plane_A": [[4.1164, 0.0, 0.0], [1.1206, 5.7389, 0.0]], "lower_crystal": {"fills_the_heights_below_A": 3.613, "vectors_A": [[4.1164, 0.0, 0.0], [1.1206, 5.7389, 0.0], [2.0948, 1.8448, 0.9119]], "atoms_A": [["Ta", 3.965, 3.161, 6.729], ["N", 2.955, 3.332, 8.705]]}, "atoms_between_A": [["Ta", 2.917, 3.365, 3.992], ["N", 2.954, 5.586, 4.146], ["Ta", 5.012, 5.21, 4.905], ["N", 3.928, 1.69, 5.058], ["Ta", 1.869, 1.314, 5.818], ["N", 1.906, 3.535, 5.969], ["Ta", 3.963, 3.159, 6.728], ["N", 4.0, 5.38, 6.883], ["Ta", 1.943, 5.005, 7.643], ["N", 0.861, 1.483, 7.796], ["Ta", 2.917, 1.107, 8.561], ["N", 2.953, 3.327, 8.696], ["Ta", 0.891, 2.953, 9.456], ["N", 5.048, 5.179, 9.621], ["Ta", 2.987, 4.794, 10.373], ["N", 1.936, 1.281, 10.553], ["Ta", 3.979, 0.893, 11.337], ["N", 3.98, 3.099, 11.396], ["Ta", 1.949, 2.739, 12.181], ["N", 1.948, 4.85, 12.295], ["Ta", 3.917, 4.646, 13.119], ["N", 1.221, 1.647, 13.79], ["Ta", 3.278, 2.104, 14.508], ["N", 4.392, 5.685, 14.787], ["Ta", 1.23, 0.301, 15.44], ["N", 2.422, 3.829, 15.646], ["Ta", 4.425, 4.202, 16.337], ["N", 4.377, 2.001, 16.489], ["Ta", 2.327, 2.378, 17.251], ["N", 2.278, 0.141, 17.41], ["Ta", 0.221, 0.521, 18.167], ["N", 1.308, 4.039, 18.328], ["Ta", 3.367, 4.421, 19.084], ["N", 3.331, 2.2, 19.236], ["Ta", 1.272, 2.576, 19.995], ["N", 1.236, 0.356, 20.149], ["Ta", 3.294, 0.732, 20.908], ["N", 4.378, 4.25, 21.062], ["Ta", 2.32, 4.627, 21.82], ["N", 2.283, 2.406, 21.975]], "upper_crystal": {"fills_the_heights_above_A": 22.355, "vectors_A": [[-4.1164, 0.0, 0.0], [-1.1206, -5.7389, 0.0], [-2.0948, -1.8448, 0.9119]], "atoms_A": [["Ta", 1.272, 2.578, 19.999], ["N", 2.282, 2.407, 21.975]]}}, "notes_on_the_results": {"doubts": ["In r²SCAN, PBEsol and LAK: a crystal has few channels. "]}, "run_times": ["r²SCAN relaxation between two leads, in our DFT code (72 atoms): 371 s on 32 vCPUs (Intel Xeon).", "r²SCAN transmission in our DFT code (148 atoms): 205 s on one H100.", "PBEsol transmission in our DFT code (148 atoms): 191 s on one H100.", "LAK transmission in our DFT code (148 atoms): 205 s on one H100.", "transmission in our DFT code, with no result as it ran out of memory, 2 runs: 41 to 43 s each on one H100.", "PBEsol+SOC transmission in our DFT code, in which at least one calculation stopped for want of memory, 2 runs: 6 to 10 s each on 32 vCPUs (Intel Xeon)."]}